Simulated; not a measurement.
{"formula": "FeRu2(CO)6Cl6·8H2O", "space_group": "P-1", "property": "band gap", "method": {"name": "HSE06, without phonons or spin–orbit coupling", "program": "dft", "known_error": "In our tests on 44 magnetic insulators of 3d metals, HSE06 missed the measured gap, mostly an edge of absorption, by 0.7 eV on average, and was usually too wide."}, "notes": ["HSE06's band edges were sought on its k-mesh, at points where the ground state's bands lie at or near their edges, and where its own levels pointed to a narrower gap. So a place that symmetry doesn't fix is usually taken from those bands, and is only rough.", "Excitations within a partly filled d shell can absorb light far below this gap.", "Coordinates of k are in the reciprocal axes of the conventional cell.", "The remaining notes are on the crystal's structure and ground state.", "r²SCAN+U+rVV10 can choose the wrong magnetic order, or give one to a crystal that really has none."], "caution": "The crystal's structure or ground state is in some doubt; see the notes after the results.", "structure": {"cell": {"a": 6.123, "b": 7.074, "c": 14.734, "alpha": 90.68, "beta": 99.04, "gamma": 115.61}, "sites": [["Fe", "1a", 0, 0, 0], ["Ru", "2i", 0.25, 0.3838, 0.6709], ["H", "2i", 0.046, 0.0345, 0.185], ["H", "2i", 0.0936, 0.5039, 0.1295], ["H", "2i", 0.236, 0.7475, 0.025], ["H", "2i", 0.283, 0.404, 0.0262], ["H", "2i", 0.3329, 0.8702, 0.939], ["H", "2i", 0.3127, 0.1696, 0.1682], ["H", "2i", 0.2726, 0.3528, 0.922], ["H", "2i", 0.3728, 0.6531, 0.1501], ["C", "2i", 0.0949, 0.7829, 0.3411], ["C", "2i", 0.2139, 0.5959, 0.6037], ["C", "2i", 0.2635, 0.2409, 0.5656], ["O", "2i", 0.1594, 0.0476, 0.1432], ["O", "2i", 0.1917, 0.7224, 0.5616], ["O", "2i", 0.2362, 0.5721, 0.0998], ["O", "2i", 0.2256, 0.8522, 0.9828], ["O", "2i", 0.2777, 0.2962, 0.9818], ["O", "2i", 0.2791, 0.1557, 0.5028], ["O", "2i", 0.2991, 0.8927, 0.351], ["Cl", "2i", 0.2728, 0.5747, 0.8145], ["Cl", "2i", 0.3015, 0.1138, 0.7621], ["Cl", "2i", 0.307, 0.4201, 0.3123]], "relaxed_in": "r²SCAN+U+rVV10 (U = 2.5 eV on Fe)", "starting_structure": "a measured one from the Crystallography Open Database"}, "values": {"band_gap_eV": 2.78, "gap_type": "direct", "valence_top_at": "near k = (−0.1, 0.33, 0.33)", "conduction_bottom_at": "near k = (−0.1, 0.33, 0.33)", "least_direct_gap_eV": 2.78, "sizes_of_the_largest_moments_within_atomic_spheres_μB": {"Fe": 3.52}}, "ground_state": {"method": "r²SCAN+U+rVV10", "program": "dft", "energy_above_hull_meV_per_atom": 20, "band_gap_eV": 2.1, "magnetic_order": "ferromagnetic", "kind_of_order_is_decided_in_this_method": false}, "notes_on_the_results": {"notes": ["Both edges belong to the minority spin.", "The valence bands are as high at the zone-boundary point k = (0.5, −0.5, 0), to within 0.01 eV.", "The remaining notes are on the crystal's structure and ground state.", "The magnetic order is undecided, since the lowest states are too close to rank with confidence."]}, "run_times": {"this_property": ["HSE06 single point with band energies (45 atoms, 16 k-points, bands at 6 k-points, spin-polarised): 88 s on 32 vCPUs (Intel Xeon)."]}}